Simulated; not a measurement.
{"formula": "Ag2CuAsS4", "space_group": "I-4", "property": "lattice thermal conductivity", "of": {"temperature_K": 600}, "method": {"name": "the phonons' Boltzmann equation with three-phonon, four-phonon and isotope scattering, and wave-like tunnelling between branches, on forces from r²SCAN", "program": "The DFT code, phono3py 4.13 and FourPhonon 1.3, with our own scripts for the force constants", "known_error": "In our tests near 300 K, some in PBEsol, crystals that were too anharmonic for this method or had imaginary modes came out at 0.3 to 4 times the measured value."}, "notes": ["Ag and Cu are ordered here on sites with like surroundings, over which a real sample may mix them at random. The conductivity is the ordered model's. Scattering by disorder is left out, so the disordered alloy's may be several times lower, above all where it mixes unlike masses.", "An element's sites are numbered in the order in which the structure lists them.", "Wavevectors q are in the reciprocal axes of the conventional cell.", "The remaining notes are on the crystal's structure and ground state.", "r²SCAN puts Cu's and Ag's filled d levels too high, so such a compound's gap is typically 0.6 to 1.1 eV too narrow, and can close."], "caution": "Some of these results are doubtful; see the notes after them.", "values": {"conductivity_W_per_m_K": null}, "structure": {"cell": {"a": 5.696, "c": 10.343}, "sites": [["Ag", "2a", 0, 0, 0], ["Ag", "2c", 0, 0.5, 0.25], ["Cu", "2b", 0, 0, 0.5], ["As", "2d", 0, 0.5, 0.75], ["S", "8g", 0.2045, 0.7426, 0.6251]], "relaxed_in": "r²SCAN", "starting_structure": "a calculated one from the Alexandria database"}, "ground_state": {"method": "r²SCAN", "program": "dft", "energy_above_hull_meV_per_atom": 13, "magnetic_order": "none"}, "notes_on_the_results": {"notes": ["The conductivity isn't settled, since in displacements as large as thermal motion's at 600 K the cubic forces are 34.1% of the harmonic ones, and we trust force constants of the lattice at rest only up to 30%. The fitted force constants give no imaginary phonon.", "Its phonons' widths are on average 18.8% of their frequencies, counting none as over 100%, where we trust this perturbation theory only up to 8%. Without four-phonon scattering, whose calculated rates are unsure once they are so high, the mean width would be 10.4%. The solution itself came to 0.34 W/(m K), as a mean over directions. That and the figures below may be far off, and count as no values. In our tests, crystals that were too anharmonic mostly came out at 0.4 to 0.9 times their measured conductivities, but CuI at 4 times. The force constants were fitted to the forces in 178 randomly displaced supercells, with Born charges found by perturbation theory with r²SCAN.", "By direction, the solution came to 0.36 W/(m K) in the plane of a and b, and 0.32 along c.", "The heat capacity is 1.93 MJ/(m³ K). In displacements as large as classical thermal motion's, the cubic forces are 34% of the harmonic ones. The strongest bonds set that figure, which says little of a loosely held atom. Over all the modes, most of which carry little heat, the phonons' widths are on average 18.8% of their frequencies, and would be 10.4% without four-phonon scattering. Four-phonon collisions make 50% of the scattering of those that carry the heat.", "Half of the heat is carried by phonons below 35 cm⁻¹, and nine tenths below 135, in a spectrum that reaches 374 and whose widest gap runs from 153 to 187. Half is carried by free paths of over 0.92 nm, in modes that hold 1.4% of the heat capacity. Half is carried by phonons that are faster than 1.4 km/s, and half by those that live longer than 0.82 ps. These medians follow whichever modes still carry the heat, so more scattering can raise them.", "By frequency, in steps of 50 cm⁻¹ from zero, the shares of the heat are 72, 13, 6, 1, 3 and 3%, with 2% above 300. By branch, counted from the lowest at each wavevector, the first 6 carry 13, 14, 10, 9, 28 and 6%, and the other 18 together 21%.", "These are the 8 modes with the largest shares of the heat on this mesh of 1,210 wavevectors, each with its number of equivalent wavevectors, its frequency, speed and lifetime, and their joint share: branch 5 at q = (0, 0, 1/5), ×2, 25 cm⁻¹, 3.5 km/s, 8.6 ps, 8.6%; branch 5 at q = (1/11, 1/11, 0), ×4, 33 cm⁻¹, 4.1 km/s, 3.6 ps, 6.6%; branch 5 at q = (1/11, 0, 1/5), ×8, 35 cm⁻¹, 3.3 km/s, 2.1 ps, 5.6%; branch 2 at q = (1/11, 0, 0), ×4, 12 cm⁻¹, 2.2 km/s, 4.2 ps, 2.5%; branch 1 at q = (1/11, 0, 1/5), ×8, 12 cm⁻¹, 1.4 km/s, 4.3 ps, 2.1%; branch 5 at q = (1/11, 1/11, 1/5), ×8, 42 cm⁻¹, 3.1 km/s, 1.0 ps, 2.1%; branch 4 at q = (1/11, 0, 0), ×4, 22 cm⁻¹, 3.6 km/s, 1.0 ps, 1.7%; branch 1 at q = (1/11, 1/11, 1/5), ×8, 16 cm⁻¹, 1.6 km/s, 2.4 ps, 1.3%. The modes nearest Γ also stand for the longer waves that the mesh misses, so their shares, and those of the lowest frequencies, depend on the mesh. The four-phonon rates are sampled at random, so the lifetime and share of a mode that is scattered mostly that way can be far off.", "It would be 42% higher without four-phonon scattering, the same with one isotope of each element, and 1% lower by relaxation times, which treat every collision as resisting the flow. Tunnelling between modes gives 67% of it, or 0.23 W/(m K), which is left out of the shares of the heat above. Our own correction for the longest sound waves, which phono3py's mesh samples poorly, gives 4% of the conductivity. In grains of 100 nm, whose walls scatter every phonon, it is 0.34 W/(m K), or 100% as much. Of the heat in those grains, tunnelling aside, half is carried below 35 cm⁻¹ and nine tenths below 138, and the lowest three branches carry 38%. With the bulk crystal's tunnelling, the conductivity within such a grain is 0.35 W/(m K) along a, 0.35 along b and 0.30 along c. Tunnelling isn't calculated again for the mean values without four-phonon scattering, with one isotope of each element and in grains, but is held at 0.23 W/(m K).", "By the fitted force constants, the lowest optical mode at Γ is 20 cm⁻¹, moving the atoms mostly perpendicular to c, with 76% of its kinetic energy on Ag (45% on Ag2 and 31% on Ag1) and 15% on S; and the lowest mode of the waves that double the cell, at q = (1/2, 0, 1/2), is 27 cm⁻¹, with 67% of its kinetic energy on Ag (41% on Ag1 and 26% on Ag2), 17% on S and 11% on Cu. Under 40 cm⁻¹ the fit can be off by tens of cm⁻¹, and can hide a weak instability.", "At 600 K its phonons are strongly damped. Heat then also shifts their frequencies, which is left out, and can change the value by a third or more.", "A separate calculation of its harmonic spectrum, by frozen waves, found no imaginary mode at its own wavevectors."]}, "run_times": {"this_property": ["Drawing of randomly displaced supercells: 2 s on 4 vCPUs (AMD EPYC).", "r²SCAN single point, 132 runs: from 10 s (24 atoms, 12 k-points) to 75 s (24 atoms, 32 k-points) on 4 vCPUs, summing to 56 min.", "r²SCAN single point, 50 runs: from 8 s (40 atoms, 9 k-points) to 22 s (40 atoms, 12 k-points) on 16 vCPUs, summing to 11 min.", "r²SCAN DFPT permittivity and Born charges with their ground state (8 atoms, 245 k-points, 9×9×9 k-mesh for the density and further k-points of its own for the field's response): 4.8 min on 4 vCPUs (Intel Xeon 6975P-C).", "phono3py and FourPhonon, phonon Boltzmann transport with three-phonon scattering and randomly sampled four-phonon processes, after a fit of force constants to given forces (8 atoms, 1,210 three-phonon q-points): 1.9 min on 16 vCPUs (AMD EPYC).", "Together these used 7.4 vCPU-hours."]}}